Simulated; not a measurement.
{"formula": "Sc4Zn3Sn", "space_group": "R-3m", "property": "relaxed structure and formation energy", "method": {"name": "r²SCAN", "program": "dft", "known_error": "On alloys and other crystals with few anions or none in our tests, it missed measured formation enthalpies by 0.05 eV per atom and volumes by 1.5% on average. Its competing phases and elements may have used any of our builds. Put on one zero, their energies agreed within 0.13 meV per atom in nine of ten, but about one magnetic run in fifty ended in another state."}, "notes": ["A learned potential took the relaxation's first steps, and DFT finished it. No distortion of lower symmetry was looked for, except any that an order of spins or orbitals brings, so the crystal may be unstable against one.", "The values with spin–orbit coupling rest on a further run, with no atom moved. All the others leave it out.", "The hull is built from a list of measured and predicted phases of these elements, in the same method. Most of those were relaxed by a learned potential and then loosely by DFT, which in a few left the potential's cell as it was.", "In our tests the cohesive energies of 22 transition metals missed by 0.4 eV per atom on average, and a compound carries its elements' errors in proportion.", "The states at the Fermi level are averaged over about 0.1 eV.", "A label such as Sc1 counts that element's sites, in the structure's order.", "The formation energy is relative to hcp Sc (ferromagnetic in r²SCAN, unlike the real metal; the moments lower that metal by about 40 meV per Sc atom), hcp Zn and grey Sn.", "Our list of phases has no other structure of this formula, so none was compared.", "r²SCAN puts grey tin, the reference for Sn, about 0.1 eV per atom too far below white tin, the metal (against the real difference in Mehl et al., arXiv:2010.07168). So a metal's formation energy can be about 0.1 eV too high for each Sn atom, as our fit to measured intermetallics also finds, with a wide scatter. That changes its energy above the hull only where elemental Sn is a competing phase."], "values": {"formation_energy_eV_per_atom": -0.469, "energy_above_hull_meV_per_atom": 54, "cohesive_energy_eV_per_atom": 3.44, "band_gap_eV": 0.0, "states_at_fermi_level_per_eV_per_atom": 0.67, "unenhanced_sommerfeld_coefficient_mJ_per_K2_per_mol_of_atoms": 1.58, "density_g_per_cm3": 5.28, "volume_Å3_per_atom": 19.45, "magnetic_order": "none", "formation_energy_with_spin_orbit_eV_per_atom": -0.469, "band_gap_with_spin_orbit_eV": 0.0, "states_at_fermi_level_with_spin_orbit_per_eV_per_atom": 0.67, "dimensions_of_bonding": 3, "is_polar": false, "nearest_neighbours_Å": {"Sc–Zn": 2.77, "Sc–Sn": 2.97}, "neighbours": {"Sc1": "5 Zn (1 at 2.84, 3 at 2.92 and 1 at 3.16 Å), 3 Sn at 2.97 Å and 6 Sc (3 at 3.38 and 3 at 3.52 Å)", "Sc2": "7 Zn (1 at 2.77, 3 at 2.90 and 3 at 2.93 Å), 1 Sn at 3.04 Å and 6 Sc (3 at 3.29 and 3 at 3.38 Å)", "Zn1": "8 Sc (2 at 2.84 and 6 at 2.90 Å) and 6 Zn at 3.33 Å", "Zn2": "8 Sc at 2.77 to 3.16 Å, 3 Zn at 3.33 Å and 3 Sn at 3.44 Å", "Sn": "8 Sc (6 at 2.97 and 2 at 3.04 Å) and 6 Zn at 3.44 Å"}, "lowest_mixture_of_other_formulas": [{"formula": "ScZn", "space_group": "Pm-3m", "share_of_atoms": 0.417, "formation_energy_eV_per_atom": -0.407, "structure_is_from": "the Materials Project"}, {"formula": "Sc5Sn3", "space_group": "P6_3/mcm", "share_of_atoms": 0.333, "formation_energy_eV_per_atom": -0.753, "structure_is_from": "the Materials Project"}, {"formula": "ScZn2", "space_group": "P6/mmm", "share_of_atoms": 0.25, "formation_energy_eV_per_atom": -0.407, "structure_is_by_analogy": true}], "energy_above_that_mixture_meV_per_atom": 54}, "structure": {"cell": {"a": 4.777, "c": 23.621}, "sites": [["Sc", "6c", 0, 0, 0.1204], ["Sc", "6c", 0, 0, 0.3713], ["Zn", "3a", 0, 0, 0], ["Zn", "6c", 0, 0, 0.254], ["Sn", "3b", 0, 0, 0.5]], "relaxed_in": "r²SCAN", "before_relaxation": {"source": "a calculated one from the Alexandria database", "space_group": "R-3m", "cell": {"a": 4.801, "c": 23.737}, "sites": [["Sc", "6c", 0, 0, 0.1206], ["Sc", "6c", 0, 0, 0.3714], ["Zn", "3a", 0, 0, 0], ["Zn", "6c", 0, 0, 0.2538], ["Sn", "3b", 0, 0, 0.5]]}}, "notes_on_the_results": {"notes": ["No lower state came from starting with parallel or opposed spins. The first, coarse run had moments, which died in the relaxation."]}, "run_times": {"relaxation_and_ground_state": ["The learned potential PET-MAD, first guess at the structure, which DFT may not use (8 atoms): 13 s on 4 vCPUs (AMD EPYC).", "r²SCAN single point, 11 runs: from 6 s (8 atoms, 242 k-points, light settings) to 20 s (16 atoms, 121 k-points, spin-polarised, light settings) on 4 vCPUs (AMD EPYC), summing to 2.6 min.", "r²SCAN relaxation, 2 runs (8 atoms, 256 k-points, spin-polarised, 4 steps): 13 to 15 s each on 16 vCPUs (AMD EPYC).", "r²SCAN single point with band energies (8 atoms, 256 k-points, bands at 154 k-points): 16 s on 4 vCPUs (AMD EPYC).", "r²SCAN single point with density of states (8 atoms, 108 k-points, 864-point k-mesh for the density of states): 12 s on 4 vCPUs (AMD EPYC).", "r²SCAN+SOC single point with density of states (8 atoms, 108 k-points, 864-point k-mesh for the density of states): 14 s on 16 vCPUs (AMD EPYC).", "Together these used 24 vCPU-minutes."]}}